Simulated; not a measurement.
{"formula": "CaRu2GeSi", "space_group": "I4mm", "property": "relaxed structure and formation energy", "method": {"name": "r²SCAN", "program": "dft", "known_error": "On alloys and other crystals with few anions or none in our tests, it missed measured formation enthalpies by 0.05 eV per atom and volumes by 1.5% on average. Its competing phases and elements may have used one too. Put on one zero, their energies agreed within 0.13 meV per atom in nine of ten, but about one magnetic run in fifty ended in another state."}, "notes": ["A learned potential took the relaxation's first steps, and DFT finished it. No distortion of lower symmetry was looked for, except any that an order of spins or orbitals brings, so the crystal may be unstable against one.", "The hull is built from a list of measured and predicted phases of these elements, in the same method. Most of those were relaxed by a learned potential and then loosely by DFT, which in a few left the potential's cell as it was.", "In our tests the cohesive energies of 22 transition metals missed by 0.4 eV per atom on average, and a compound carries its elements' errors in proportion.", "The states at the Fermi level are averaged over about 0.1 eV."], "values": {"formation_energy_eV_per_atom": -0.678, "energy_above_hull_meV_per_atom": 0, "cohesive_energy_eV_per_atom": 5.32, "band_gap_eV": 0.0, "states_at_fermi_level_per_eV_per_atom": 0.33, "unenhanced_sommerfeld_coefficient_mJ_per_K2_per_mol_of_atoms": 0.78, "density_g_per_cm3": 6.54, "volume_Å3_per_atom": 17.42, "magnetic_order": "none", "dimensions_of_bonding": 3, "is_polar": true, "nearest_neighbours_Å": {"Ru–Si": 2.35, "Ru–Ge": 2.44, "Ca–Ru": 3.2}, "neighbours": {"Ca": "8 Ru (4 at 3.20 and 4 at 3.26 Å), 4 Ge at 3.24 Å and 4 Si at 3.28 Å [1 more Si at 3.52 Å]", "Ru": "2 Si at 2.35 Å, 2 Ge at 2.44 Å, 4 Ru at 2.98 Å and 4 Ca (2 at 3.20 and 2 at 3.26 Å)", "Ge": "4 Ru at 2.44 Å, 1 Si at 2.64 Å and 4 Ca at 3.24 Å [1 more Ca at 3.63 Å]", "Si": "4 Ru at 2.35 Å, 1 Ge at 2.64 Å and 4 Ca at 3.28 Å [1 more Ca at 3.52 Å]"}, "lowest_mixture_of_other_formulas": [{"formula": "CaRu2Ge2", "space_group": "I4/mmm", "share_of_atoms": 0.5, "formation_energy_eV_per_atom": -0.56, "structure_is_from": "the Materials Project"}, {"formula": "CaRu2Si2", "space_group": "I4/mmm", "share_of_atoms": 0.5, "formation_energy_eV_per_atom": -0.786, "structure_is_by_analogy": true}], "energy_above_that_mixture_meV_per_atom": -5}, "structure": {"cell": {"a": 4.219, "c": 9.787}, "sites": [["Ca", "2a", 0, 0, 0], ["Ru", "4b", 0, 0.5, 0.2464], ["Ge", "2a", 0, 0, 0.3708], ["Si", "2a", 0, 0, 0.6403]], "relaxed_in": "r²SCAN", "before_relaxation": {"source": "a calculated one from the Open Quantum Materials Database", "space_group": "I4mm", "cell": {"a": 4.253, "c": 9.81}, "sites": [["Ca", "2a", 0, 0, 0], ["Ru", "4b", 0, 0.5, 0.2453], ["Ge", "2a", 0, 0, 0.3712], ["Si", "2a", 0, 0, 0.6387]]}}, "notes_on_the_results": {"notes": ["The formation energy is relative to fcc Ca, hcp Ru, diamond Ge and diamond Si.", "Another structure of this formula, one from our own calculations in space group P4/nmm, lies 4 meV per atom above the crystal, which counts as a tie, and has nearly the same volume.", "No lower state came from starting with parallel spins."]}, "run_times": {"relaxation_and_ground_state": ["The learned potential PET-MAD, first guess at the structure, which DFT may not use (5 atoms): 18 s on 4 vCPUs (Intel Xeon).", "r²SCAN single point, 5 runs (5 atoms): from 9 s (400 k-points, light settings) to 17 s (400 k-points, spin-polarised, light settings) on 4 vCPUs (AMD EPYC), summing to 62 s.", "r²SCAN relaxation (5 atoms, 512 k-points, 5 steps): 17 s on 4 vCPUs (AMD EPYC).", "r²SCAN single point with band energies (5 atoms, 512 k-points, bands at 284 k-points): 30 s on 4 vCPUs (AMD EPYC).", "Together these used 8.5 vCPU-minutes."]}}